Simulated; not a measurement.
{"formula": "Ir2P", "space_group": "Fm-3m", "property": "plasma frequency and Fermi velocity", "method": {"name": "r²SCAN", "program": "The DFT code and BoltzTraP2 26.3.1", "known_error": "In our tests on 28 metals, its plasma frequencies missed the measured ones by 13% in the median and were mostly too high, most of all in the magnets Fe and FeSn, at 1.7 and 2.6 times the measured."}, "notes": ["BoltzTraP2 interpolated the bands from 165 irreducible k-points. The sums over the Fermi surface are at 300 K, without spin–orbit coupling. The plasma frequency is Drude's, unscreened. All electrons are taken to have one mean free path λ, which isn't calculated. Correlations that make electrons heavier are left out."], "values": {"plasma_frequency_eV": 7.97, "rms_fermi_velocity_1e5_m_per_s": 11.7, "resistivity_times_mean_free_path_1e-16_ohm_m2": 9.15}, "structure": {"cell": {"a": 5.548}, "sites": [["Ir", "8c", 0.25, 0.25, 0.25], ["P", "4a", 0, 0, 0]], "relaxed_in": "r²SCAN", "starting_structure": "a measured one from the Crystallography Open Database"}, "ground_state": {"method": "r²SCAN", "program": "dft", "energy_above_hull_meV_per_atom": 0, "magnetic_order": "none"}, "run_times": {"this_property": ["r²SCAN single point with band energies, 3 runs (3 atoms, 1,024 k-points): from 3 s (bands at 72 k-points) to 6 s (bands at 320 k-points) on 4 vCPUs (Intel Xeon), summing to 13 s.", "BoltzTraP2, band interpolation and Boltzmann transport, 2 runs (3 atoms, 3 bands): 5 s (165 irreducible k-points) and 6 s (72 irreducible k-points) on 4 vCPUs (AMD EPYC).", "Together these used 96 vCPU-seconds."]}}